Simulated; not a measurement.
{"formula": "K3SbS4", "space_group": "Cmc2_1", "property": "the optical frequencies, with the atoms that move in each", "method": {"name": "lattice dynamics at Γ, starting from the crystal as relaxed in r²SCAN", "program": "our DFT code", "run_in": "r²SCAN", "as_run": ["Our DFT code calculated the vibrations at Γ by perturbation theory in r²SCAN, for the relaxed crystal."], "in_general": "The harmonic frequencies at the zone centre of the primitive cell are calculated in the ground state's own method and magnetic order, for a metal or an insulator. They leave out the longitudinal shift, anharmonicity and the rest of the zone, so they can't show that a crystal is stable. Against 15 or more crystals' measurements, r²SCAN's and HSE06's highest frequency was typically 2 or 3% off, more if soft. Our DFT code gives the force constants, or VASP the forces on displaced atoms, from which our own scripts take them. The scripts impose the crystal's symmetry and the acoustic sum rule, and find the modes."}, "notes": ["Our DFT code calculated the vibrations at Γ by perturbation theory in r²SCAN, for the relaxed crystal."], "caution": "Some of these results are doubtful; see the notes after them.", "structure": {"cell": {"a": 10.723, "b": 11.382, "c": 7.721}, "sites": [["K", "4a", 0, 0.1984, 0], ["K", "8b", 0.2209, 0.466, 0.0073], ["Sb", "4a", 0, 0.2566, 0.501], ["S", "4a", 0, 0.0728, 0.3611], ["S", "4a", 0, 0.4081, 0.2934], ["S", "8b", 0.1786, 0.273, 0.6753]], "relaxed_in": "r²SCAN", "starting_structure": "a measured one from the Crystallography Open Database"}, "values": {"lowest_optical_vibration_at_Γ_in_cm⁻¹": 16, "highest_vibration_at_Γ_without_the_longitudinal_shift_in_cm⁻¹": 378}, "notes_on_the_results": {"notes": ["Optical vibrations at Γ in cm⁻¹, each with the element that has the largest share of its kinetic energy: 16 (74% K), 50 (46% K), 56 (81% K), 56 (45% Sb), 59 (41% Sb), 59 (83% K), 62 (54% K), 83 (76% K), 84 (81% K), 87 (58% K), 88 (56% K), 96 (55% K), 102 (83% K), 112 (88% K), 114 (81% K), 121 (58% S), 122 (83% S), 124 (50% S), 132 (71% K), 134 (50% K), 139 (54% S), 140 (59% K), 140 (76% K), 140 (85% K), 144 (55% S), 145 (74% K), 150 (53% K), 173 (95% S), 174 (95% S), 175 (95% S), 176 (99% S), 190 (74% S), 190 (76% S), 190 (76% S), 194 (85% S), 196 (79% S), 197 (81% S), 354 (98% S), 355 (99% S), 362 (77% S), 365 (77% S), 369 (76% S), 371 (73% S), 374 (73% S), 378 (73% S). In a polar crystal these are the transverse frequencies.", "The lowest frequency is too near zero to tell whether the crystal would distort, since for such a vibration a real one under 20 cm⁻¹ can't be told from an imaginary one.", "Each element's frequency in cm⁻¹, if one of its atoms moved in every primitive cell, all in step, with the other atoms held, as a root mean square over sites and directions: K 111, Sb 206 and S 229. The root mean square of all the frequencies at Γ, with the three acoustic ones as zero, is 190 cm⁻¹."], "on_the_method": {"caveats": ["The lowest frequency is too near zero to tell whether the crystal would distort, since for such a vibration a real one under 20 cm⁻¹ can't be told from an imaginary one."]}}, "run_times": {"this_calculation": ["Our DFT code, r²SCAN DFPT Γ-point phonons with their ground state (16 atoms, 32 k-points): 42 s on 16 vCPUs (Intel Xeon)."]}}